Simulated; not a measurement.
{"material": "amorphous La₂O₃", "defect": "F in place of O", "method": "These results are calculated by density functional theory, in the hybrid HSE06 unless a key names another functional. The film is modelled by 6 periodic cells, with no surface, which were chosen from 9 for a low energy and a wide gap. First the learned potential PET-MAD-S 1.6 quenched them from the melt at about 400 K/ps, with springs to keep hot anions from pairing. r²SCAN then aged each by keeping whichever of over 100 local disturbances lowered it, and r²SCAN+rVV10 relaxed it to zero stress. Plain r²SCAN then relaxed its atoms once more. Each site is a random O atom of a cell. The film only relaxes about the defect, and isn't melted or annealed with it, so an impurity that was there during growth may be bonded otherwise. Our plane-wave PAW DFT code relaxed each charge at fixed volume and spin, first in r²SCAN (500 eV) from distorted starts and from the neighbouring charges' structures, and then in HSE06 (450 eV) from the best of those, at Γ. Spin–orbit coupling and zero-point motion are left out. Charged cells have Kumagai and Oba's correction, and vertical levels that of Gake et al., both in our own code, with the film's dielectric constants from perturbation theory in r²SCAN, at Γ in one to three of its cells.", "known_error": "In our tests, mostly on vacancies, H and main-group guests in oxides and nitrides, a site's thermodynamic level in HSE06 moved by 0.05 eV in VASP at the same structures (root mean square), by 0.2 in a cell four times as large, and by 0.2 with 60% more starts, which moved a mean of six sites by 0.1. Most hardly moved, and a few by 1 eV or more. Those starts moved HSE06's vertical levels by 0.4 eV, and formation energies in both HSE06 and r²SCAN by 0.2, apart from two sites in Si₃N₄. Where we compared them, HSE06's gaps of such cells lay from about 1.5 eV under measured ones (SiO₂ and AlN) to about 1 over (Nb₂O₅), so whether a level near an edge is in a real film's gap isn't settled.", "check_against_measurements": "In HSE06, eleven vertical levels in amorphous oxides were 0.9 eV from measured absorption, photoemission and detrapping energies (root mean square), which misses our bar of 0.6, though an absorption also has the attraction that these leave out. The error in a change was 1.2 eV, against 2.1 for predicting none. HSE06's thermodynamic levels in two silicate glasses failed against redox potentials in melts: under 80% of pairs were in order, and changes were worse than predicting none. A melt compensates each charge and these cells don't, and the errors follow the defect's charge, by about 1 eV for each unit.", "definitions": "A level is the Fermi level at which two relaxed charges are equal in energy, whatever barrier lies between them. A vertical level keeps the atoms of its first charge, and has no attraction between electron and hole. Each method's edges are its own highest filled and lowest empty levels of the same cell with nothing added. They can be tail states, and they and the film's own traps can lie on the miscoordinated atoms that a fast quench leaves. U is the level at which a charge gains an electron less that at which it loses one. It is given only at sites where every carrier is on or beside the defect, so its mean needn't be the difference of the mean levels. A carrier counts as spread if under about half of it lies in a sphere of 15 atoms' volume. So small a cell can't hold a shallow, hydrogen-like state. A state with no unpaired electron is spin-restricted. Each method has its own state of each charge, which is the lowest that it found, except that one with a spread carrier has to be 0.7 eV lower to count, and one with a carrier trapped elsewhere 0.5 eV. Charges that weren't tried can be lower, as the film itself can trap further carriers. A bond is any contact within 0.45 Å of the covalent radii's sum that no third atom bridges at over 80°. Formation energies have the Fermi level at the method's own valence edge, and exchange atoms with F₂ molecules and O₂ molecules. They leave out what the glass itself gained, where undoing the defect shows a gain. An atom's spin or share is that in its Voronoi cell.", "charges_tried": ["+1", "0", "−1"], "site": "3 of 6", "place_angstrom": [7.6, 8.12, 4.58], "bonds_of_the_O_that_was_there_in_r2scan": "La at 2.38, La at 2.52, La at 2.56, La at 2.62, La at 2.93 Å", "the_host_cells_atoms_by_number_of_bonds_in_r2scan": {"La": {"5": 4, "6": 26, "7": 11, "8": 1}, "O": {"3": 3, "4": 49, "5": 10, "6": 1}}, "structure_before_relaxing_made_from_the_r2scan_host": {"lattice_angstrom": [[12.016, 0.162, -0.108], [0.164, 12.496, -0.089], [-0.107, -0.09, 12.37]], "positions_angstrom": {"La1": [8.09, 1.04, 2.44], "La2": [10.42, 8.41, 5.29], "La3": [-0.1, 2.39, 2.33], "La4": [3.98, 11.62, 10.92], "La5": [6.99, 3.82, 8.95], "La6": [6.84, 1.63, 11.67], "La7": [10.46, 0.33, 5.22], "La8": [6.87, 6.96, 11.58], "La9": [8.24, 8.17, 2.29], "La10": [6.95, 2.65, 5.37], "La11": [9.88, 7.03, 9.17], "La12": [1.73, 8.96, 7.64], "La13": [0.61, 5.46, 6.5], "La14": [4.09, 5.59, 7.23], "La15": [5.44, 10.59, 2.0], "La16": [4.31, 4.54, 11.42], "La17": [10.5, 10.83, 1.85], "La18": [5.06, 8.24, 4.88], "La19": [2.74, 5.06, 3.24], "La20": [1.53, 2.1, 5.25], "La21": [10.28, 0.56, 11.14], "La22": [1.36, 2.12, 11.33], "La23": [0.82, 9.83, 11.17], "La24": [10.09, 4.97, 3.71], "La25": [1.81, 8.53, 3.94], "La26": [10.39, 3.1, 8.25], "La27": [7.29, 0.26, 8.06], "La28": [10.23, 10.38, 8.37], "La29": [7.69, 10.49, 11.68], "La30": [0.91, -0.04, 8.38], "La31": [6.61, 9.13, 8.41], "La32": [4.17, 1.62, 1.96], "La33": [3.94, 2.12, 8.11], "La34": [3.46, 7.8, 0.71], "La35": [1.84, 11.6, 1.88], "La36": [6.62, 4.45, 1.97], "La37": [7.77, 6.21, 6.21], "La38": [7.89, 10.69, 4.97], "La39": [4.38, 11.75, 5.57], "La40": [9.56, 4.2, 12.11], "La41": [11.58, 7.22, 1.03], "La42": [1.01, 6.06, 10.17], "O43": [9.82, 9.05, 0.65], "O44": [1.26, 7.61, 11.94], "O45": [11.86, 8.51, 9.18], "O46": [8.92, 2.59, 10.29], "O47": [5.72, 7.41, 7.06], "O48": [6.34, 10.86, 6.94], "O49": [0.58, 9.56, 2.28], "O50": [10.22, 6.06, 5.81], "O51": [6.15, 2.35, 3.12], "O52": [3.91, 8.79, 2.81], "O53": [0.32, 0.38, 3.64], "O54": [2.62, 3.73, 6.58], "O55": [11.26, 2.4, 12.38], "O56": [11.62, 11.53, 9.78], "O57": [3.37, 6.47, 4.98], "O58": [8.02, 0.51, 4.67], "O59": [4.53, 4.22, 9.1], "O60": [2.13, 6.62, 8.14], "O61": [2.72, 0.95, 9.76], "O62": [5.93, 1.59, 9.54], "O63": [8.09, 8.43, 10.17], "O64": [5.25, 2.86, 0.33], "O65": [6.81, 4.64, 11.18], "O66": [5.87, 10.48, 10.16], "O67": [5.72, 10.38, 4.26], "O68": [11.59, 5.16, 8.44], "O69": [8.32, 2.35, 7.31], "O70": [7.88, 10.73, 2.4], "O71": [11.08, 4.86, 1.6], "O72": [0.34, 4.13, 4.52], "O73": [11.8, 1.82, 9.55], "O74": [8.12, 6.11, 1.14], "O75": [1.67, 6.81, 2.33], "O76": [3.26, 9.58, 5.79], "O77": [7.74, 4.77, 4.2], "O78": [6.17, 4.46, 6.73], "O79": [0.59, 7.74, 5.82], "O80": [8.89, 12.37, 12.69], "O81": [10.71, 6.13, 11.22], "O82": [5.46, 1.21, 6.56], "O83": [3.86, 12.18, 3.16], "O84": [8.54, 5.4, 8.36], "O85": [1.99, 4.29, 11.29], "O86": [2.57, 0.61, 6.73], "O87": [9.27, 11.73, 6.82], "O88": [14.35, 10.63, 9.37], "O89": [2.57, 0.74, 0.43], "O90": [5.75, -0.14, 0.42], "O91": [3.02, 10.16, 12.54], "O92": [4.43, 5.47, 1.65], "O93": [12.02, 11.83, 0.25], "O94": [8.65, 11.66, 9.81], "O95": [4.6, 6.82, 11.29], "O96": [10.21, 10.54, 4.2], "O97": [9.96, 2.22, 3.42], "O98": [6.44, 8.77, 0.72], "O99": [10.35, 7.37, 3.17], "O100": [0.09, 10.6, 7.09], "O101": [2.34, 2.74, 2.95], "O102": [8.15, 2.97, 0.99], "O103": [11.69, 1.76, 6.62], "O104": [8.92, 8.48, 7.31], "F105": [7.6, 8.12, 4.58]}}, "gap_in_hse06_ev": 4.67, "gap_in_r2scan_ev": 3.67, "levels": [{"charges": "+1/0", "above_valence_edge_in_hse06_ev": 3.86, "below_conduction_edge_in_hse06_ev": 0.8, "above_valence_edge_in_r2scan_ev": 3.15, "notes_on_hse06": ["Here a carrier lies mainly on the film's atoms beyond the defect's first neighbours at charge 0, in a trap that the film has anyway or that the defect made."]}, {"charges": "0/−1", "above_valence_edge_in_hse06_ev": 4.21, "below_conduction_edge_in_hse06_ev": 0.45, "above_valence_edge_in_r2scan_ev": 3.41, "notes_on_hse06": ["Here a carrier lies mainly on the film's atoms beyond the defect's first neighbours at charge 0 and −1, in a trap that the film has anyway or that the defect made."]}], "states_in_hse06": [{"charge": "+1", "unpaired_electrons": 0, "lowest_of_the_charges_tried_at_fermi_levels": "below 3.86 eV", "formation_energy_in_hse06_ev": -3.88, "formation_energy_in_r2scan_ev": -3.1, "correction_included_in_hse06_ev": 0.07, "bonds_of_the_added_F": "La at 2.51, La at 2.65, La at 2.68, La at 2.80, La at 2.88 Å", "unpaired_electrons_tried_in_either_method": [0], "starts": {"HSE06": 1, "r²SCAN": 9}, "largest_force_ev_per_angstrom": 0.023, "relaxed_positions_of_atoms_that_moved_over_0.15_angstrom": {"La1": [8.36, 1.28, 2.43], "La3": [0.14, 2.47, 2.29], "La4": [4.08, 11.46, 10.75], "La7": [10.68, 0.07, 5.37], "La20": [1.52, 2.19, 5.38], "La31": [6.73, 9.09, 8.27], "La32": [4.15, 1.7, 2.12], "La37": [7.79, 6.07, 6.28], "La38": [7.89, 10.89, 4.86], "O49": [0.54, 9.67, 2.38], "O54": [2.6, 3.75, 6.74], "O58": [8.27, 0.6, 4.64], "O66": [5.9, 10.38, 10.01], "O89": [2.08, 1.26, 0.96], "O90": [5.73, -0.33, 0.18], "O97": [10.1, 2.52, 3.21], "O100": [0.04, 10.75, 7.01], "O101": [2.59, 2.85, 3.33]}}, {"charge": "0", "unpaired_electrons": 1, "carriers": "some trapped elsewhere in the film", "lowest_of_the_charges_tried_at_fermi_levels": "above 3.86 eV and below 4.21 eV", "formation_energy_in_hse06_ev": -0.02, "formation_energy_in_r2scan_ev": 0.05, "bonds_of_the_added_F": "La at 2.52, La at 2.68, La at 2.68, La at 2.69, La at 2.81 Å", "atoms_with_most_spin": [{"atom": "La18", "spin": 0.21, "from_the_added_atom_angstrom": 2.8, "bonds": "O at 2.31, O at 2.40, O at 2.41, O at 2.41, O at 2.49, F at 2.81 Å"}, {"atom": "La36", "spin": 0.17, "from_the_added_atom_angstrom": 4.6, "bonds": "O at 2.34, O at 2.37, O at 2.41, O at 2.42, O at 2.44 Å"}], "other_minima": [{"uncorrected_energy_over_this_in_hse06_ev": 0.14, "unpaired_electrons": 1}], "unpaired_electrons_tried_in_either_method": [1], "starts": {"HSE06": 4, "r²SCAN": 19}, "largest_force_ev_per_angstrom": 0.016, "relaxed_positions_of_atoms_that_moved_over_0.15_angstrom": {"La1": [8.38, 1.27, 2.41], "La3": [0.14, 2.41, 2.26], "La4": [4.13, 11.52, 10.71], "La7": [10.68, 0.05, 5.35], "La16": [4.27, 4.38, 11.51], "La20": [1.48, 2.2, 5.4], "La31": [6.72, 9.07, 8.24], "La32": [4.12, 1.9, 2.07], "La34": [3.32, 8.0, 0.7], "La36": [6.69, 4.55, 2.21], "La37": [7.78, 6.04, 6.26], "La38": [7.89, 10.88, 4.84], "O52": [3.78, 8.95, 2.78], "O57": [3.26, 6.55, 5.07], "O58": [8.3, 0.6, 4.63], "O63": [8.02, 8.3, 10.13], "O64": [4.78, 2.29, -0.13], "O65": [6.66, 4.58, 11.2], "O66": [5.89, 10.4, 9.92], "O72": [0.44, 4.28, 4.61], "O77": [7.88, 4.67, 4.3], "O83": [3.96, 12.25, 3.06], "O89": [2.01, 1.23, 1.0], "O90": [5.86, -0.47, 0.1], "O91": [2.99, 10.3, 12.44], "O92": [4.39, 4.46, 1.82], "O95": [4.5, 6.69, 11.64], "O97": [10.11, 2.52, 3.2], "O98": [6.51, 8.86, 0.6], "O100": [0.05, 10.76, 7.0], "O101": [2.42, 2.8, 3.34], "O102": [8.0, 3.04, 0.93], "F105": [7.77, 8.22, 4.68]}}, {"charge": "−1", "unpaired_electrons": 2, "carriers": "some trapped elsewhere in the film", "lowest_of_the_charges_tried_at_fermi_levels": "above 4.21 eV", "formation_energy_in_hse06_ev": 4.2, "formation_energy_in_r2scan_ev": 3.47, "correction_included_in_hse06_ev": 0.03, "bonds_of_the_added_F": "La at 2.51, La at 2.64, La at 2.65, La at 2.74, La at 2.85 Å", "atoms_with_most_spin": [{"atom": "La18", "spin": 0.24, "from_the_added_atom_angstrom": 2.9, "bonds": "O at 2.31, O at 2.31, O at 2.42, O at 2.45, O at 2.51, F at 2.85 Å"}, {"atom": "La31", "spin": 0.23, "from_the_added_atom_angstrom": 3.9, "bonds": "O at 2.33, O at 2.34, O at 2.40, O at 2.42, O at 2.52 Å"}, {"atom": "La36", "spin": 0.17, "from_the_added_atom_angstrom": 4.5, "bonds": "O at 2.33, O at 2.37, O at 2.41, O at 2.43, O at 2.46 Å"}, {"atom": "La8", "spin": 0.17, "from_the_added_atom_angstrom": 5.7, "bonds": "O at 2.26, O at 2.38, O at 2.38, O at 2.44, O at 2.44 Å"}], "other_minima": [{"uncorrected_energy_over_this_in_hse06_ev": 0.01, "unpaired_electrons": 0}, {"uncorrected_energy_over_this_in_hse06_ev": 0.14, "unpaired_electrons": 2, "carriers": "some away from the defect"}], "unpaired_electrons_tried_in_either_method": [0, 2], "starts": {"HSE06": 3, "r²SCAN": 27}, "largest_force_ev_per_angstrom": 0.018, "relaxed_positions_of_atoms_that_moved_over_0.15_angstrom": {"La1": [8.37, 1.27, 2.43], "La3": [0.12, 2.35, 2.27], "La4": [4.15, 11.54, 10.68], "La7": [10.65, 0.02, 5.37], "La8": [6.72, 6.9, 11.53], "La10": [7.01, 2.53, 5.44], "La16": [4.26, 4.34, 11.52], "La18": [4.94, 8.24, 4.78], "La19": [2.68, 5.07, 3.39], "La20": [1.46, 2.23, 5.45], "La27": [7.2, 0.08, 8.11], "La31": [6.66, 8.98, 8.26], "La32": [4.11, 1.9, 2.1], "La34": [3.27, 8.01, 0.74], "La36": [6.67, 4.55, 2.21], "La37": [7.79, 6.02, 6.26], "La38": [7.86, 10.86, 4.85], "O47": [5.81, 7.33, 6.72], "O48": [6.28, 10.78, 6.8], "O51": [6.3, 2.29, 3.12], "O52": [3.7, 9.04, 2.75], "O53": [0.17, 0.22, 3.53], "O57": [3.22, 6.56, 5.07], "O58": [8.3, 0.58, 4.64], "O64": [4.8, 2.29, -0.09], "O65": [6.64, 4.54, 11.23], "O66": [6.0, 10.6, 9.8], "O69": [8.26, 2.24, 7.44], "O72": [0.44, 4.3, 4.61], "O77": [7.86, 4.66, 4.3], "O84": [8.61, 5.24, 8.34], "O87": [9.17, 11.56, 6.79], "O89": [2.01, 1.22, 1.0], "O90": [5.86, -0.46, 0.09], "O91": [2.98, 10.32, 12.39], "O92": [4.36, 4.38, 1.92], "O95": [4.52, 6.58, 11.93], "O97": [10.1, 2.53, 3.24], "O98": [6.52, 8.9, 0.54], "O100": [0.01, 10.77, 7.01], "O101": [2.36, 2.74, 3.37], "O102": [8.0, 3.04, 0.96], "F105": [7.79, 8.21, 4.62]}}]}